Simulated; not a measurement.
{"formula": "Ni5GaP2", "space_group": "Immm", "property": "electric field gradients and quadrupole couplings", "method": {"name": "r²SCAN", "program": "our DFT code", "known_error": "In our tests on 74 crystals, 83 quadrupole couplings of various elements lay typically 10% from the measured ones, and within 25% four times in five, though small ones can be far off."}, "notes": ["The gradients are for atoms at rest. Vzz is the tensor's principal value of largest size. A coupling is the size of eQVzz/h, for the isotope's tabulated quadrupole moment Q (Stone, IAEA, INDC(NDS)-0833, 2021). A site's number counts its element's sites in the structure's order."], "caution": "Some of these results are doubtful; see the notes after them.", "structure": {"cell": {"a": 3.498, "b": 5.054, "c": 10.657}, "sites": [["Ni", "2a", 0, 0, 0], ["Ni", "8l", 0, 0.253, 0.3713], ["Ga", "2d", 0.5, 0, 0.5], ["P", "4i", 0, 0, 0.205]], "relaxed_in": "r²SCAN", "starting_structure": "a calculated one from the Alexandria database"}, "values": {"sites": {"Ni1": {"Vzz_1e21_V_per_m2": -4.1, "asymmetry": 0.91, "isotope": "61Ni", "quadrupole_coupling_size_MHz": 16.1, "highest_NQR_line_MHz": 9.07}, "Ni2": {"Vzz_1e21_V_per_m2": -1.98, "asymmetry": 0.43, "isotope": "61Ni", "quadrupole_coupling_size_MHz": 7.75, "highest_NQR_line_MHz": 3.99}, "Ga": {"Vzz_1e21_V_per_m2": 6.22, "asymmetry": 0.07, "Vzz_axis": "along c", "isotope": "69Ga", "quadrupole_coupling_size_MHz": 25.7, "highest_NQR_line_MHz": 12.9}, "P": {"Vzz_1e21_V_per_m2": -4.8, "asymmetry": 0.09}}}, "ground_state": {"method": "r²SCAN", "program": "our DFT code", "energy_above_hull_meV_per_atom": 59, "magnetic_order": "none"}, "notes_on_the_results": {"notes": ["By Löwdin's projections, Ga's p orbital along the axis of Vzz holds 0.72 electrons, and the two across it 0.88 each on average. These counts move charge from anions to cations, so they compare only between sites with like neighbours, and to about 0.03 electron. In our tests an imbalance of under 0.2 electron followed the gradient poorly.", "The gradient at Ni1 and Ni2 is less sure than the known error says. In our repeats of gradients over 0.3 × 10²¹ V/m² that passed our other checks, our DFT code's and VASP's sizes differed by over a quarter at 17 of 48 sites of Ni and 12 of 44 of Ir, against 4% of all others.", "At Ni1, Ni2 and P, a coarser mesh of k-points may change the gradient by up to a quarter, or by 0.04 × 10²¹ V/m² where it is small.", "Where the asymmetry is near 1, Vzz's sign and axis say little.", "The remaining notes are on the crystal's structure and ground state.", "The crystal's relaxation moved far from the starting structure."]}, "run_times": {"this_property": ["Our DFT code, r²SCAN single point with electric field gradients, 2 runs (8 atoms): 13 s (1,944 k-points) and 44 s (4,096 k-points) on 16 vCPUs.", "Our DFT code, r²SCAN single point (8 atoms, 960 k-points): 42 s on 4 vCPUs (Intel Xeon).", "Together these used 18 vCPU-minutes."]}}